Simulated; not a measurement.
{"property": "adsorption energy", "adsorbate": "BMe3", "adsorbate_name": "trimethylborane", "adsorbate_formula": "C3H9B", "surface": "TiN(111), with a full layer of NH in the places of the next N", "series": ["Adsorption of compounds of B on TiN(111), with a full layer of NH in the places of the next N, changing the ligands", "Adsorption of the compounds MMe3 on TiN(111), with a full layer of NH in the places of the next N, changing the central atom M"], "definition": "The energy of the slab with one adsorbate, less those of the relaxed clean slab and the free adsorbate, so that a negative one means binding. It has no zero-point, thermal or spin–orbit term.", "method": "Plane-wave PAW DFT, with a dipole correction and Gaussian smearing of 0.2 eV, extrapolated to none. r²SCAN+rVV10 relaxed the slabs at a cutoff of 570 eV with a shifted 2×2 mesh, and their energies are single points with a shifted 3×3 mesh. rev-vdW-DF2 and vdW-DF2 each relaxed the lowest structure and its references again, with no search of its own (so a looser form may be lower in it) and with the slab scaled to its own lattice, at 510 eV (570 for vdW-DF2). The free adsorbate is in a box, at Γ with 0.01 eV of smearing, relaxed from a conformer that the learned potential OrbMol chose. The DFT code's cutoffs are the middle of a smooth edge, and its single points have its search for lower electronic states. The slab's runs have no spin.", "slab": "The slab was cut from the bulk crystal, with 7 atomic layers, of which 4 are Ti. The lowest 3 are held at the bulk's places. A held layer of O covers its back. Its cell has 48 Ti, 48 N, 12 H and 12 O, and one adsorbate on one side, which is 1.08 per nm².", "search": "The learned potential PET-MAD with D3 and another learned potential proposed poses from 240 starts and 48 further moves. DFT took a few steps in 10 trials, and went on to relax 5. The search was for the whole molecule, and didn't look for its reactions, whose products may lie much lower. Starts were put in contact, so a barrier may lie between the gas and a structure here.", "known_errors": "This sort of face wasn't checked against measurements. On others r²SCAN+rVV10 mostly bound small adsorbates too strongly, with mean errors of 23% for atoms, radicals and CO on bare metals, 31% for other molecules there and 41% on bare conducting compounds. Against the RPA on its own structures, on Cu, Ru, Mo and TiN, r²SCAN+rVV10 bound molecules more strongly by 0.42 eV on average (44%, in 38 cases), and atoms and radicals by 0.45 eV (12%, in 17). rev-vdW-DF2 did so by 21% and 13%. In 70 random cases, two searches that were at least as thorough as this one differed by over 0.05 eV in five (by up to 1.2 eV, or about 50%), and in a sixth only one of them found a minimum with the molecule whole. So a lower structure is missed in a few per cent or more. In 25 cases, 1.3 to 2 times the area moved the energy by 0.02 eV on average (1%), and 0.19 at most. On ten metallic faces two more held layers moved CO's and O's energies by 0.06 eV on average (2%), and by 0.13 at most.", "notes": ["The full, ordered layer is an idealised ending."], "adsorption_energy_eV": {"r²SCAN+rVV10": -0.44, "rev-vdW-DF2": -0.38, "vdW-DF2": -0.4}, "agreement": "The 3 functionals agree on the sign. They span 0.06 eV, or 14% of r²SCAN+rVV10's value.", "in_r²SCAN+rVV10": {"geometry": {"about": "A bond here is a distance within 0.4 Å of the sum of two covalent radii, or 0.3 Å with H.", "binding": "No atom of it is within bonding distance of the surface, and it has no ordinary hydrogen bond.", "pair_that_comes_nearest_to_a_bond_ang": {"adsorbate H to surface H": 2.15}, "height_of_its_lowest_B_over_the_outermost_N_ang": 3.23, "largest_move_in_the_slab_but_for_H_ang": {"Ti": 0.01}, "shortest_distance_to_its_periodic_images_ang": 6.51}, "parts_of_the_energy_eV": {"straining_the_slab": 0.01, "straining_the_adsorbate": 0.0, "joining_the_two_in_those_shapes": -0.45}, "rVV10's_term_within_the_whole_eV": -0.31, "bader_charges_e": {"net_on_the_adsorbate's_atoms": -0.01}, "dipole_of_the_free_adsorbate_debye": 0.04, "work_function_clean_and_covered_eV": [2.49, 2.49], "other_relaxed_structures": [{"binding": "Its B is bonded to 1 N of the surface. Within the slab 1 Ti–H bond formed.", "closest_bonds": ["adsorbate B (which had bonds to 3 C) to surface N (which had bonds to 1 H and 3 Ti), 1.84 Å"], "energy_from_the_same_zero_eV": 0.2}], "structure": {"about": "In Å, from the slab's nearest atom, with z along the outward normal.", "cell_ang": [[10.347, 0.0, 0.0], [-5.174, 8.961, 0.0], [0.0, 0.0, 31.0]], "adsorbate": ["B -1.86 -0.10 2.23", "C -1.07 -1.45 2.26", "H -0.93 -1.69 3.33", "H -0.06 -1.39 1.84", "H -1.59 -2.31 1.82", "C -3.43 -0.09 2.26", "H -3.71 -0.08 3.32", "H -3.89 0.80 1.83", "H -3.91 -0.98 1.83", "C -1.08 1.26 2.26", "H -1.64 2.09 2.70", "H -0.92 1.53 1.20", "H -0.09 1.20 2.71"], "nearest_atoms_of_the_slab": ["H 0.00 0.00 0.00", "H -2.71 1.57 0.00", "H -0.02 3.09 0.00", "H -2.66 -1.48 0.00", "H -5.24 0.04 0.00", "H -0.06 -2.95 0.00", "N -0.05 0.05 -1.01", "N -2.64 1.55 -1.01", "N -0.05 3.05 -1.01", "H -5.24 -2.94 0.01", "H -2.65 -4.44 0.01", "N -2.64 -1.44 -1.01", "H 2.53 -1.46 0.01", "H -5.24 3.03 0.01", "N -5.23 0.05 -1.01", "N -0.05 -2.93 -1.01", "H 2.53 1.54 0.01", "H -2.65 4.53 0.01", "Ti -1.78 0.06 -2.07", "N -5.23 -2.93 -1.01", "N -2.64 -4.42 -1.01", "Ti 0.81 1.55 -2.08", "Ti -1.77 3.04 -2.08", "N 2.53 -1.44 -1.01", "N -5.23 3.04 -1.01"]}}, "as_the_other_functionals_relaxed_it": {"rev-vdW-DF2": {"lattice_longer_by_percent": 0.1, "distance_from_its_H_to_H_ang": 2.19}, "vdW-DF2": {"lattice_longer_by_percent": 2.5, "distance_from_its_H_to_H_ang": 2.32}}, "orbital_levels_from_the_vacuum_eV": {"about": "An empty level within 1.2 eV of the vacuum is left out.", "r²SCAN+rVV10": {"free_adsorbate": {"highest_filled": -7.38}}}, "runs_below": "They are those on the slab with its adsorbate, and any that ran out of memory. The references' had like inputs, and are left out with their warnings. The first steps were stopped after six on purpose, which the DFT code can call a failure.", "run_times": ["relaxations with a learned potential, and not DFT (133 atoms): 41 s on one shared H100.", "search for poses with the learned potential PET-MAD-S 1.6.0 and D3 (133 atoms): 1,312 s on 16 vCPUs (AMD EPYC).", "r²SCAN+rVV10 first steps from several poses in the DFT code, 3 runs (133 atoms): 939 to 2,422 s each on 8 vCPUs (Intel Xeon).", "r²SCAN+rVV10 relaxation, 3 runs (133 atoms): 96 to 311 s each on 8 vCPUs (AMD EPYC, Intel Xeon).", "run in the DFT code that needed more memory, 2 runs: 398 to 1,001 s each on 8 vCPUs (AMD EPYC, Intel Xeon).", "r²SCAN+rVV10 single point (133 atoms): 578 s on 16 vCPUs (Intel Xeon).", "r²SCAN+rVV10 single point, 4 runs (133 atoms): 690 to 881 s each on 8 vCPUs (Intel Xeon).", "rev-vdW-DF2 relaxation (133 atoms): 725 s on 8 vCPUs (AMD EPYC).", "rev-vdW-DF2 single point (133 atoms): 151 s on 8 vCPUs (Intel Xeon).", "vdW-DF2 relaxation (133 atoms): 552 s on 8 vCPUs (AMD EPYC).", "vdW-DF2 single point (133 atoms): 85 s on 16 vCPUs (AMD EPYC)."]}